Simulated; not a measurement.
{"formula": "Na2CdCl4", "space_group": "Pbam", "property": "Bader charges", "method": {"name": "r²SCAN, with Bader's analysis of the density", "program": "our DFT code", "known_error": "In our tests on over 100 crystals, our DFT code's and VASP's mean charges of an element differed by 0.01 e in the median, and by about 0.3 e at most, in perchlorates, where our DFT code's match a calculation with all the electrons."}, "notes": ["Sites are numbered by element in the order of the structure's list, and are given only where an element's atoms differ by 0.05 e or more.", "A Bader charge is not an oxidation state: in a salt it's usually smaller, and in an alloy it also counts how the atoms share the space.", "Our own script averages the atoms' charges, and gives any maximum of the density on a bond between two like atoms of a non-metal or metalloid to those atoms.", "The remaining notes are on the crystal's structure and ground state.", "The gap of a halide in r²SCAN is typically 25 to 35% too narrow, by our tests."], "caution": "The crystal's structure or ground state is in some doubt; see the notes after the results.", "values": {"mean_charges_e": {"Na": 0.89, "Cd": 1.23, "Cl": -0.75}, "charges_of_unlike_sites_e": {"Cl1": -0.73, "Cl2": -0.78}, "mean_basin_volumes_Å3": {"Na": 9.7, "Cd": 15.9, "Cl": 31.8}}, "structure": {"cell": {"a": 7.002, "b": 11.986, "c": 3.928}, "sites": [["Na", "4g", 0.0877, 0.3178, 0], ["Cd", "2b", 0, 0, 0.5], ["Cl", "4g", 0.2478, 0.0434, 0], ["Cl", "4h", 0.1254, 0.7964, 0.5]], "relaxed_in": "r²SCAN", "starting_structure": "a calculated one from the Materials Project"}, "ground_state": {"method": "r²SCAN", "program": "our DFT code", "energy_above_hull_meV_per_atom": 5, "magnetic_order": "none"}, "notes_on_the_results": {"notes": ["The remaining notes are on the crystal's structure and ground state.", "Learned potentials relaxed some other structures of this formula and put them higher, and DFT didn't calculate them, so one may still be lower."]}, "run_times": {"this_property": ["Our DFT code, r²SCAN single point with Bader charges (14 atoms, 112 k-points): 22 s on 4 vCPUs (AMD EPYC)."]}}